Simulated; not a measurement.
{"formula": "Sr2ZnF6", "space_group": "Cmce", "property": "infrared spectrum", "method": {"name": "r²SCAN, from the harmonic vibrations at Γ and the Born charges", "program": "dft", "known_error": "In our tests of r²SCAN on 200 measured infrared and Raman lines of 41 crystals, half of the frequencies were within 1.6% and nine in ten within 7%, soft ones worst, but no intensity was compared with a measurement."}, "notes": ["By symmetry, the optical modes are 6Ag + 6B1g + 4B2g + 8B3g, seen in Raman spectra alone; 9B1u + 7B2u + 6B3u, seen in infrared spectra alone; and 5Au, seen in neither.", "Only a few kinds of bond are examined in naming a mode's motion, so it may also stretch others.", "The lines are at their harmonic, transverse frequencies, and a negative one is imaginary. Stability away from Γ wasn't calculated. Intensities are areas, averaged over directions and for a mole of the formula as it's written. A relative one has the largest as 100, and is null where symmetry forbids the line. Brackets give the direction of the field that is absorbed. Only the main shares of the kinetic energy are given.", "The remaining notes are on the crystal's structure and ground state.", "The gap of a halide in r²SCAN is typically 25 to 35% too narrow, by our tests."], "caution": "Some of these results are doubtful; see the notes after them.", "structure": {"cell": {"a": 5.466, "b": 15.97, "c": 5.764}, "sites": [["Sr", "8f", 0, 0.1586, 0.4989], ["Zn", "4a", 0, 0, 0], ["F", "8e", 0.25, 0.0414, 0.25], ["F", "8e", 0.25, 0.2428, 0.25], ["F", "8f", 0, 0.1147, 0.8986]], "relaxed_in": "r²SCAN", "starting_structure": "a calculated one from the Alexandria database"}, "values": {"infrared_active_lines": 22, "strongest_line_cm-1": null, "as_calculated_for_the_unstable_structure": {"strongest_line_cm-1": 194, "its_intensity_km_per_mol": 267, "total_intensity_km_per_mol": 1957, "highest_polar_longitudinal_frequency_cm-1": 536, "lines": [{"frequency_cm-1": -65, "symmetry": "B1g", "relative_intensity": null, "raman_active": true, "kinetic_energy": "F 89%"}, {"frequency_cm-1": -29, "symmetry": "B3u (∥ a)", "relative_intensity": 57, "raman_active": false, "kinetic_energy": "F 80%, Sr 18%"}, {"frequency_cm-1": 64, "symmetry": "B2g", "relative_intensity": null, "raman_active": true, "kinetic_energy": "F 98%"}, {"frequency_cm-1": 73, "symmetry": "Au", "relative_intensity": null, "raman_active": false, "kinetic_energy": "Sr 66%, F 34%"}, {"frequency_cm-1": 76, "symmetry": "B3u (∥ a)", "relative_intensity": 3, "raman_active": false, "kinetic_energy": "F 58%, Zn 25%, Sr 18%"}, {"frequency_cm-1": 88, "symmetry": "B1g", "relative_intensity": null, "raman_active": true, "kinetic_energy": "Sr 52%, F 48%"}, {"frequency_cm-1": 100, "symmetry": "B1u (∥ c)", "relative_intensity": 4, "raman_active": false, "kinetic_energy": "Sr 90%"}, {"frequency_cm-1": 102, "symmetry": "B3g", "relative_intensity": null, "raman_active": true, "kinetic_energy": "Sr 98%"}, {"frequency_cm-1": 109, "symmetry": "B1u (∥ c)", "relative_intensity": 0, "raman_active": false, "kinetic_energy": "Zn 49%, Sr 29%, F 22%"}, {"frequency_cm-1": 112, "symmetry": "B3g", "relative_intensity": null, "raman_active": true, "kinetic_energy": "Sr 76%, F 24%"}, {"frequency_cm-1": 114, "symmetry": "B2u (∥ b)", "relative_intensity": 56, "raman_active": false, "kinetic_energy": "Sr 44%, F 38%, Zn 19%"}, {"frequency_cm-1": 117, "symmetry": "Ag", "relative_intensity": null, "raman_active": true, "kinetic_energy": "F 59%, Sr 41%"}, {"frequency_cm-1": 120, "symmetry": "B1g", "relative_intensity": null, "raman_active": true, "kinetic_energy": "F 67%, Sr 33%"}, {"frequency_cm-1": 139, "symmetry": "B1u (∥ c)", "relative_intensity": 4, "raman_active": false, "kinetic_energy": "Zn 53%, F 46%"}, {"frequency_cm-1": 144, "symmetry": "Au", "relative_intensity": null, "raman_active": false, "kinetic_energy": "F 44%, Zn 43%"}, {"frequency_cm-1": 150, "symmetry": "B2g", "relative_intensity": null, "raman_active": true, "kinetic_energy": "Sr 85%, F 15%"}, {"frequency_cm-1": 150, "symmetry": "B3u (∥ a)", "relative_intensity": 91, "raman_active": false, "kinetic_energy": "F 67%, Zn 32%"}, {"frequency_cm-1": 161, "symmetry": "B3u (∥ a)", "relative_intensity": 3, "raman_active": false, "kinetic_energy": "F 77%, Zn 19%"}, {"frequency_cm-1": 163, "symmetry": "Ag", "relative_intensity": null, "raman_active": true, "kinetic_energy": "Sr 79%, F 21%"}, {"frequency_cm-1": 167, "symmetry": "B2u (∥ b)", "relative_intensity": 0, "raman_active": false, "kinetic_energy": "Zn 45%, Sr 45%"}, {"frequency_cm-1": 192, "symmetry": "Au", "relative_intensity": null, "raman_active": false, "kinetic_energy": "F 96%"}, {"frequency_cm-1": 192, "symmetry": "B1g", "relative_intensity": null, "raman_active": true, "kinetic_energy": "F 99%"}, {"frequency_cm-1": 194, "symmetry": "B1u (∥ c)", "relative_intensity": 100, "raman_active": false, "kinetic_energy": "F 75%, Zn 22%"}, {"frequency_cm-1": 196, "symmetry": "Ag", "relative_intensity": null, "raman_active": true, "kinetic_energy": "Sr 63%, F 37%"}, {"frequency_cm-1": 221, "symmetry": "B2u (∥ b)", "relative_intensity": 10, "raman_active": false, "kinetic_energy": "F 44%, Zn 36%, Sr 21%"}, {"frequency_cm-1": 224, "symmetry": "Au", "relative_intensity": null, "raman_active": false, "kinetic_energy": "Zn 56%, F 30%"}, {"frequency_cm-1": 227, "symmetry": "B3g", "relative_intensity": null, "raman_active": true, "kinetic_energy": "F 81%, Sr 19%"}, {"frequency_cm-1": 229, "symmetry": "B2g", "relative_intensity": null, "raman_active": true, "kinetic_energy": "F 97%"}, {"frequency_cm-1": 230, "symmetry": "B1u (∥ c)", "relative_intensity": 50, "raman_active": false, "kinetic_energy": "F 86%"}, {"frequency_cm-1": 240, "symmetry": "B3g", "relative_intensity": null, "raman_active": true, "kinetic_energy": "F 98%"}, {"frequency_cm-1": 245, "symmetry": "B2u (∥ b)", "relative_intensity": 10, "raman_active": false, "kinetic_energy": "F 55%, Sr 30%, Zn 15%"}, {"frequency_cm-1": 258, "symmetry": "B1u (∥ c)", "relative_intensity": 58, "raman_active": false, "kinetic_energy": "F 68%, Zn 19%"}, {"frequency_cm-1": 262, "symmetry": "Ag", "relative_intensity": null, "raman_active": true, "kinetic_energy": "F 88%"}, {"frequency_cm-1": 268, "symmetry": "B2g", "relative_intensity": null, "raman_active": true, "kinetic_energy": "F 91%"}, {"frequency_cm-1": 268, "symmetry": "Au", "relative_intensity": null, "raman_active": false, "kinetic_energy": "F 96%"}, {"frequency_cm-1": 272, "symmetry": "B2u (∥ b)", "relative_intensity": 85, "raman_active": false, "kinetic_energy": "F 61%, Zn 38%"}, {"frequency_cm-1": 279, "symmetry": "B3u (∥ a)", "relative_intensity": 45, "raman_active": false, "kinetic_energy": "F 90%"}, {"frequency_cm-1": 281, "symmetry": "B1g", "relative_intensity": null, "raman_active": true, "kinetic_energy": "F 100%", "motion": "stretches Zn–F"}, {"frequency_cm-1": 286, "symmetry": "Ag", "relative_intensity": null, "raman_active": true, "kinetic_energy": "F 97%"}, {"frequency_cm-1": 314, "symmetry": "B3g", "relative_intensity": null, "raman_active": true, "kinetic_energy": "F 99%"}, {"frequency_cm-1": 322, "symmetry": "B1g", "relative_intensity": null, "raman_active": true, "kinetic_energy": "F 97%"}, {"frequency_cm-1": 334, "symmetry": "B3g", "relative_intensity": null, "raman_active": true, "kinetic_energy": "F 99%", "motion": "stretches Zn–F"}, {"frequency_cm-1": 338, "symmetry": "B3u (∥ a)", "relative_intensity": 31, "raman_active": false, "kinetic_energy": "F 96%", "motion": "stretches Zn–F"}, {"frequency_cm-1": 351, "symmetry": "B2u (∥ b)", "relative_intensity": 34, "raman_active": false, "kinetic_energy": "F 85%"}, {"frequency_cm-1": 375, "symmetry": "B1u (∥ c)", "relative_intensity": 33, "raman_active": false, "kinetic_energy": "F 92%"}, {"frequency_cm-1": 386, "symmetry": "B3g", "relative_intensity": null, "raman_active": true, "kinetic_energy": "F 97%"}, {"frequency_cm-1": 398, "symmetry": "B1u (∥ c)", "relative_intensity": 10, "raman_active": false, "kinetic_energy": "F 95%", "motion": "stretches Zn–F"}, {"frequency_cm-1": 464, "symmetry": "Ag", "relative_intensity": null, "raman_active": true, "kinetic_energy": "F 97%", "motion": "stretches Zn–F"}, {"frequency_cm-1": 493, "symmetry": "B1u (∥ c)", "relative_intensity": 8, "raman_active": false, "kinetic_energy": "F 78%, Zn 21%", "motion": "stretches Zn–F"}, {"frequency_cm-1": 500, "symmetry": "B3g", "relative_intensity": null, "raman_active": true, "kinetic_energy": "F 100%", "motion": "stretches Zn–F"}, {"frequency_cm-1": 505, "symmetry": "B2u (∥ b)", "relative_intensity": 40, "raman_active": false, "kinetic_energy": "F 75%, Zn 25%", "motion": "stretches Zn–F"}]}}, "ground_state": {"method": "r²SCAN", "program": "dft", "energy_above_hull_meV_per_atom": 31, "magnetic_order": "none"}, "notes_on_the_results": {"notes": ["The second strongest line, at 150 cm⁻¹, is 91% as strong as the strongest, so a small error could make them change places. No line or strength counts as a value, since the structure is unstable.", "The Born charges, as means over directions and each element's atoms, are 2.46 for Sr, 2.20 for Zn and −1.19 for F. A line's dipole needn't follow from the mean Born charges, since their principal values run from −1.56 to −0.96 for F.", "An imaginary frequency means that in r²SCAN the crystal would distort along that vibration. Moving the atoms along the vibration at 65i cm⁻¹ would lower the space group to P2_1/c."]}, "run_times": {"this_property": ["r²SCAN DFPT Γ-point phonons, permittivity and Born charges with their ground state (18 atoms, 36 k-points, further k-points of its own for the field's response): 58 s on 16 vCPUs (Intel Xeon)."]}}